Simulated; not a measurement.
{"formula": "Ba8InGa2", "space_group": "Imm2", "property": "Bader charges", "method": {"name": "r²SCAN, with Bader's analysis of the density", "program": "our DFT code", "known_error": "In our tests on over 100 crystals, our DFT code's and VASP's mean charges of an element differed by 0.01 e in the median, and by about 0.3 e at most, in perchlorates, where our DFT code's match a calculation with all the electrons."}, "notes": ["Sites are numbered by element in the order of the structure's list, and are given only where an element's atoms differ by 0.05 e or more.", "A Bader charge is not an oxidation state: in a salt it's usually smaller, and in an alloy it also counts how the atoms share the space.", "Our own script averages the atoms' charges, and gives any maximum of the density on a bond between two like atoms of a non-metal or metalloid to those atoms.", "Electrons between the atoms, as in an electride, count as an atom's unless the density has a maximum there."], "caution": "The crystal's structure or ground state is in some doubt; see the notes after the results.", "structure": {"cell": {"a": 5.98, "b": 19.861, "c": 8.218}, "sites": [["Ba", "2a", 0, 0, 0], ["Ba", "2b", 0, 0.5, 0.2023], ["Ba", "4d", 0, 0.1587, 0.6357], ["Ba", "4d", 0, 0.211, 0.0969], ["Ba", "4d", 0, 0.3985, 0.7775], ["In", "2a", 0, 0, 0.4192], ["Ga", "4d", 0, 0.3443, 0.3819]], "relaxed_in": "r²SCAN", "starting_structure": "a calculated one from the Alexandria database"}, "values": {"mean_charges_e": {"Ba": 0.83, "In": -2.24, "Ga": -2.18}, "charges_of_unlike_sites_e": {"Ba1": 0.83, "Ba2": 0.93, "Ba3": 0.91, "Ba4": 0.78, "Ba5": 0.74}, "mean_basin_volumes_Å3": {"Ba": 38.8, "In": 61.8, "Ga": 58.1}}, "ground_state": {"method": "r²SCAN", "program": "our DFT code", "energy_above_hull_meV_per_atom": 11, "magnetic_order": "ferromagnetic", "kind_of_order_is_decided_in_this_method": false}, "notes_on_the_results": {"notes": ["The remaining notes are on the crystal's structure and ground state.", "DFT often gives a metal weak moments that the real one lacks, so this one's may not be real."]}, "run_times": {"this_property": ["Our DFT code, r²SCAN single point with Bader charges (11 atoms, 200 k-points, spin-polarised): 2.9 min on 16 vCPUs (Intel Xeon)."]}}